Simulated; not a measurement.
{"material": "amorphous SiO₂ on GaN", "family": "amorphous insulators on GaN and silicon carbide", "design": {"channel": "GaN", "host": "Si", "guest": null, "share": 0.1, "nitrogen": 0}, "what": "one periodic stack of amorphous SiO₂ and GaN(0001), with two interfaces", "formula": "Ga120H18N120O89Si40", "method": "Quenched from the melt with the learned potential PET-MAD, and partly relaxed in r²SCAN with the channel's inner planes held. The barriers use this stack's line-up, HSE06 edges for the channel, and dielectric-dependent PBE0 edges for the vibrating glass. The channel is two mirrored halves, whose backs are capped with hydrogen and face each other across a gap.", "check_against_measurements": {"summary": "Barriers for holes were compared with 18 photoemission values from three groups, mostly of simple oxides on GaN. A change of insulator within one group's values was 0.63 eV off, against 1.03 eV for predicting no change, but among the metal oxides alone it was hardly better than predicting no change. Barriers for electrons failed the same check (1.6 eV off, no better than no change), and oxynitrides, the interface's own dipole and the other properties are unchecked.", "properties": {"barrier for holes": {"bar": "missed, with an error in a change of 0.63 eV, where 0.5 was allowed and predicting no change gives 1.03", "least_change_taken_as_resolved": "0.65 eV"}}, "failed": {"barrier for electrons": "an error in a change of 1.63 eV, against a bar of 0.50 and 1.60 for predicting no change"}}, "caveats": ["The hybrid's gaps of these glasses can miss those of real films by about 2 eV either way. Silica's is 9.9 eV against a measured 8.9 (Afanas'ev and Stesmans, 2000), and MgO's barriers on GaN are 2.3 eV for holes and 0.1 for electrons, against a measured 1.2 and 2.8 (Supardan and colleagues, 2019)."], "caution": "Some of these results are doubtful; see the notes after them.", "against_photoemission": "In this design's mean, the barrier for holes is 0.33 eV above the median of 2 series of measurements (whose values span 1.2 eV).", "quench_ps": 13.8, "barriers_ev": {"electrons": 3.733, "holes": 2.943}, "r2scan_gap_at_one_k_point_ev": 2.419, "largest_force_left_ev_angstrom": 0.095, "structure_from_learned_potential": {"lattice_angstrom": [[9.567, 5.524, 0.0], [-9.567, 5.524, 0.0], [0.0, 0.0, 45.562]], "sites_fractional": [["Ga", 0.9839, 0.4922, 0.6132], ["Ga", 0.1647, 0.8352, 0.6152], ["Ga", 0.9994, 0.0005, 0.6152], ["Ga", 0.1751, 0.3413, 0.6154], ["Ga", 0.3271, 0.6675, 0.617], ["Ga", 0.3294, 0.1673, 0.6162], ["Ga", 0.5036, 0.5082, 0.6167], ["Ga", 0.67, 0.8376, 0.6158], ["Ga", 0.4983, 0.0094, 0.6171], ["Ga", 0.6803, 0.3345, 0.6127], ["Ga", 0.8292, 0.6638, 0.6158], ["Ga", 0.8448, 0.1712, 0.6186], ["N", 0.1583, 0.6618, 0.6024], ["N", 0.3322, 0.0049, 0.601], ["N", 0.1677, 0.171, 0.6016], ["N", 0.3406, 0.5083, 0.6008], ["N", 0.4978, 0.8384, 0.6046], ["N", 0.5041, 0.3365, 0.6051], ["N", 0.6663, 0.6688, 0.6014], ["N", 0.8352, 0.0029, 0.6017], ["N", 0.6742, 0.1645, 0.6017], ["N", 0.8315, 0.5064, 0.5974], ["N", 0.9959, 0.8297, 0.6017], ["N", 0.0058, 0.3375, 0.602], ["Ga", 0.1657, 0.6659, 0.5592], ["Ga", 0.3335, 0.0008, 0.5587], ["Ga", 0.1668, 0.1671, 0.5589], ["Ga", 0.3346, 0.5014, 0.5587], ["Ga", 0.4996, 0.834, 0.5601], ["Ga", 0.5002, 0.3341, 0.5596], ["Ga", 0.6668, 0.6666, 0.5588], ["Ga", 0.8337, 0.0008, 0.5591], ["Ga", 0.6682, 0.1653, 0.559], ["Ga", 0.8337, 0.5016, 0.5565], ["Ga", 0.9991, 0.8321, 0.559], ["Ga", 0.0005, 0.3332, 0.559], ["N", 0.0, 0.5, 0.5448], ["N", 0.1667, 0.8333, 0.5448], ["N", 0.0, 0.0, 0.5448], ["N", 0.1667, 0.3333, 0.5448], ["N", 0.3333, 0.6667, 0.5448], ["N", 0.3333, 0.1667, 0.5448], ["N", 0.5, 0.5, 0.5448], ["N", 0.6667, 0.8333, 0.5448], ["N", 0.5, 0.0, 0.5448], ["N", 0.6667, 0.3333, 0.5448], ["N", 0.8333, 0.6667, 0.5448], ["N", 0.8333, 0.1667, 0.5448], ["Ga", 0.0, 0.5, 0.5018], ["Ga", 0.1667, 0.8333, 0.5018], ["Ga", 0.0, 0.0, 0.5018], ["Ga", 0.1667, 0.3333, 0.5018], ["Ga", 0.3333, 0.6667, 0.5018], ["Ga", 0.3333, 0.1667, 0.5018], ["Ga", 0.5, 0.5, 0.5018], ["Ga", 0.6667, 0.8333, 0.5018], ["Ga", 0.5, 0.0, 0.5018], ["Ga", 0.6667, 0.3333, 0.5018], ["Ga", 0.8333, 0.6667, 0.5018], ["Ga", 0.8333, 0.1667, 0.5018], ["N", 0.1667, 0.6667, 0.4878], ["N", 0.3333, 1.0, 0.4878], ["N", 0.1667, 0.1667, 0.4878], ["N", 0.3333, 0.5, 0.4878], ["N", 0.5, 0.8333, 0.4878], ["N", 0.5, 0.3333, 0.4878], ["N", 0.6667, 0.6667, 0.4878], ["N", 0.8333, 1.0, 0.4878], ["N", 0.6667, 0.1667, 0.4878], ["N", 0.8333, 0.5, 0.4878], ["N", 0.0, 0.8333, 0.4878], ["N", 1.0, 0.3333, 0.4878], ["Ga", 0.1667, 0.6667, 0.4448], ["Ga", 0.3333, 1.0, 0.4448], ["Ga", 0.1667, 0.1667, 0.4448], ["Ga", 0.3333, 0.5, 0.4448], ["Ga", 0.5, 0.8333, 0.4448], ["Ga", 0.5, 0.3333, 0.4448], ["Ga", 0.6667, 0.6667, 0.4448], ["Ga", 0.8333, 1.0, 0.4448], ["Ga", 0.6667, 0.1667, 0.4448], ["Ga", 0.8333, 0.5, 0.4448], ["Ga", 0.0, 0.8333, 0.4448], ["Ga", 1.0, 0.3333, 0.4448], ["N", 0.0, 0.5, 0.4308], ["N", 0.1667, 0.8333, 0.4308], ["N", 0.0, 0.0, 0.4308], ["N", 0.1667, 0.3333, 0.4308], ["N", 0.3333, 0.6667, 0.4308], ["N", 0.3333, 0.1667, 0.4308], ["N", 0.5, 0.5, 0.4308], ["N", 0.6667, 0.8333, 0.4308], ["N", 0.5, 0.0, 0.4308], ["N", 0.6667, 0.3333, 0.4308], ["N", 0.8333, 0.6667, 0.4308], ["N", 0.8333, 0.1667, 0.4308], ["Ga", 0.0, 0.5, 0.3878], ["Ga", 0.1667, 0.8333, 0.3878], ["Ga", 0.0, 0.0, 0.3878], ["Ga", 0.1667, 0.3333, 0.3878], ["Ga", 0.3333, 0.6667, 0.3878], ["Ga", 0.3333, 0.1667, 0.3878], ["Ga", 0.5, 0.5, 0.3878], ["Ga", 0.6667, 0.8333, 0.3878], ["Ga", 0.5, 0.0, 0.3878], ["Ga", 0.6667, 0.3333, 0.3878], ["Ga", 0.8333, 0.6667, 0.3878], ["Ga", 0.8333, 0.1667, 0.3878], ["N", 0.1667, 0.6667, 0.3737], ["N", 0.3333, 1.0, 0.3737], ["N", 0.1667, 0.1667, 0.3737], ["N", 0.3333, 0.5, 0.3737], ["N", 0.5, 0.8333, 0.3737], ["N", 0.5, 0.3333, 0.3737], ["N", 0.6667, 0.6667, 0.3737], ["N", 0.8333, 1.0, 0.3737], ["N", 0.6667, 0.1667, 0.3737], ["N", 0.8333, 0.5, 0.3737], ["N", 0.0, 0.8333, 0.3737], ["N", 1.0, 0.3333, 0.3737], ["H", 0.3333, 1.0, 0.3514], ["H", 0.1667, 0.1667, 0.3514], ["H", 0.3333, 0.5, 0.3514], ["H", 0.5, 0.8333, 0.3514], ["H", 0.6667, 0.6667, 0.3514], ["H", 0.6667, 0.1667, 0.3514], ["H", 0.8333, 0.5, 0.3514], ["H", 0.0, 0.8333, 0.3514], ["H", 1.0, 0.3333, 0.3514], ["Ga", 0.0006, 0.4978, 0.0024], ["Ga", 0.1699, 0.839, 0.0002], ["Ga", 0.9893, 0.9854, 0.9956], ["Ga", 0.1617, 0.3264, 0.9998], ["Ga", 0.3293, 0.664, 0.0032], ["Ga", 0.3338, 0.1676, 0.9976], ["Ga", 0.4983, 0.5008, 0.0013], ["Ga", 0.661, 0.8308, 0.9995], ["Ga", 0.4979, 0.0001, 0.0022], ["Ga", 0.6689, 0.3298, 0.0047], ["Ga", 0.8299, 0.6577, 0.0], ["Ga", 0.8305, 0.163, 0.9992], ["N", 0.1669, 0.6706, 0.0149], ["N", 0.3347, 0.0063, 0.0151], ["N", 0.1593, 0.1564, 0.0113], ["N", 0.3302, 0.4952, 0.0149], ["N", 0.4955, 0.8313, 0.0151], ["N", 0.5013, 0.3353, 0.014], ["N", 0.6657, 0.6657, 0.0137], ["N", 0.8301, 0.9952, 0.0126], ["N", 0.6673, 0.1633, 0.0164], ["N", 0.8354, 0.497, 0.0161], ["N", 0.9957, 0.8265, 0.0131], ["N", 0.9967, 0.3272, 0.0147], ["Ga", 0.1668, 0.6681, 0.0575], ["Ga", 0.3337, 0.0015, 0.0572], ["Ga", 0.1651, 0.164, 0.0554], ["Ga", 0.3327, 0.4987, 0.0575], ["Ga", 0.5001, 0.8336, 0.0575], ["Ga", 0.4992, 0.333, 0.0571], ["Ga", 0.667, 0.667, 0.0568], ["Ga", 0.8337, 0.9996, 0.0559], ["Ga", 0.6675, 0.1658, 0.0581], ["Ga", 0.8342, 0.5004, 0.0581], ["Ga", 0.9995, 0.833, 0.0561], ["Ga", 0.9991, 0.3317, 0.0571], ["N", 0.0, 0.5, 0.0711], ["N", 0.1667, 0.8333, 0.0711], ["N", 0.0, 0.0, 0.0711], ["N", 0.1667, 0.3333, 0.0711], ["N", 0.3333, 0.6667, 0.0711], ["N", 0.3333, 0.1667, 0.0711], ["N", 0.5, 0.5, 0.0711], ["N", 0.6667, 0.8333, 0.0711], ["N", 0.5, 0.0, 0.0711], ["N", 0.6667, 0.3333, 0.0711], ["N", 0.8333, 0.6667, 0.0711], ["N", 0.8333, 0.1667, 0.0711], ["Ga", 0.0, 0.5, 0.114], ["Ga", 0.1667, 0.8333, 0.114], ["Ga", 0.0, 0.0, 0.114], ["Ga", 0.1667, 0.3333, 0.114], ["Ga", 0.3333, 0.6667, 0.114], ["Ga", 0.3333, 0.1667, 0.114], ["Ga", 0.5, 0.5, 0.114], ["Ga", 0.6667, 0.8333, 0.114], ["Ga", 0.5, 0.0, 0.114], ["Ga", 0.6667, 0.3333, 0.114], ["Ga", 0.8333, 0.6667, 0.114], ["Ga", 0.8333, 0.1667, 0.114], ["N", 0.1667, 0.6667, 0.1281], ["N", 0.3333, 1.0, 0.1281], ["N", 0.1667, 0.1667, 0.1281], ["N", 0.3333, 0.5, 0.1281], ["N", 0.5, 0.8333, 0.1281], ["N", 0.5, 0.3333, 0.1281], ["N", 0.6667, 0.6667, 0.1281], ["N", 0.8333, 1.0, 0.1281], ["N", 0.6667, 0.1667, 0.1281], ["N", 0.8333, 0.5, 0.1281], ["N", 0.0, 0.8333, 0.1281], ["N", 1.0, 0.3333, 0.1281], ["Ga", 0.1667, 0.6667, 0.171], ["Ga", 0.3333, 1.0, 0.171], ["Ga", 0.1667, 0.1667, 0.171], ["Ga", 0.3333, 0.5, 0.171], ["Ga", 0.5, 0.8333, 0.171], ["Ga", 0.5, 0.3333, 0.171], ["Ga", 0.6667, 0.6667, 0.171], ["Ga", 0.8333, 1.0, 0.171], ["Ga", 0.6667, 0.1667, 0.171], ["Ga", 0.8333, 0.5, 0.171], ["Ga", 0.0, 0.8333, 0.171], ["Ga", 1.0, 0.3333, 0.171], ["N", 0.0, 0.5, 0.1851], ["N", 0.1667, 0.8333, 0.1851], ["N", 0.0, 0.0, 0.1851], ["N", 0.1667, 0.3333, 0.1851], ["N", 0.3333, 0.6667, 0.1851], ["N", 0.3333, 0.1667, 0.1851], ["N", 0.5, 0.5, 0.1851], ["N", 0.6667, 0.8333, 0.1851], ["N", 0.5, 0.0, 0.1851], ["N", 0.6667, 0.3333, 0.1851], ["N", 0.8333, 0.6667, 0.1851], ["N", 0.8333, 0.1667, 0.1851], ["Ga", 0.0, 0.5, 0.228], ["Ga", 0.1667, 0.8333, 0.228], ["Ga", 0.0, 0.0, 0.228], ["Ga", 0.1667, 0.3333, 0.228], ["Ga", 0.3333, 0.6667, 0.228], ["Ga", 0.3333, 0.1667, 0.228], ["Ga", 0.5, 0.5, 0.228], ["Ga", 0.6667, 0.8333, 0.228], ["Ga", 0.5, 0.0, 0.228], ["Ga", 0.6667, 0.3333, 0.228], ["Ga", 0.8333, 0.6667, 0.228], ["Ga", 0.8333, 0.1667, 0.228], ["N", 0.1667, 0.6667, 0.2421], ["N", 0.3333, 1.0, 0.2421], ["N", 0.1667, 0.1667, 0.2421], ["N", 0.3333, 0.5, 0.2421], ["N", 0.5, 0.8333, 0.2421], ["N", 0.5, 0.3333, 0.2421], ["N", 0.6667, 0.6667, 0.2421], ["N", 0.8333, 1.0, 0.2421], ["N", 0.6667, 0.1667, 0.2421], ["N", 0.8333, 0.5, 0.2421], ["N", 0.0, 0.8333, 0.2421], ["N", 1.0, 0.3333, 0.2421], ["H", 0.3333, 1.0, 0.2644], ["H", 0.1667, 0.1667, 0.2644], ["H", 0.3333, 0.5, 0.2644], ["H", 0.5, 0.8333, 0.2644], ["H", 0.6667, 0.6667, 0.2644], ["H", 0.6667, 0.1667, 0.2644], ["H", 0.8333, 0.5, 0.2644], ["H", 0.0, 0.8333, 0.2644], ["H", 1.0, 0.3333, 0.2644], ["O", 0.3497, 0.86, 0.7022], ["O", 0.6728, 0.5057, 0.7815], ["O", 0.7232, 0.7035, 0.7043], ["O", 0.4694, 0.5162, 0.9566], ["Si", 0.4475, 0.7675, 0.8828], ["O", 0.0561, 0.4096, 0.6857], ["O", 0.9484, 0.0042, 0.9017], ["O", 0.8578, 0.1296, 0.8708], ["O", 0.9257, 0.7912, 0.7468], ["O", 0.0367, 0.5123, 0.9633], ["O", 0.5075, 0.9255, 0.8926], ["Si", 0.4289, 0.2072, 0.7365], ["Si", 0.8616, 0.48, 0.8833], ["O", 0.4373, 0.3192, 0.856], ["Si", 0.7672, 0.0643, 0.7288], ["O", 0.1305, 0.9028, 0.788], ["Si", 0.6587, 0.1529, 0.949], ["Si", 0.3353, 0.4157, 0.734], ["O", 0.3022, 0.1167, 0.7589], ["Si", 0.4883, 0.0596, 0.8955], ["O", 0.4429, 0.507, 0.7595], ["Si", 0.7671, 0.4533, 0.6684], ["O", 0.3229, 0.1069, 0.819], ["O", 0.8023, 0.3491, 0.7814], ["Si", 0.9301, 0.882, 0.9239], ["O", 0.8956, 0.1984, 0.7139], ["O", 0.4933, 0.1214, 0.863], ["O", 0.0903, 0.6723, 0.6944], ["O", 0.8423, 0.457, 0.9184], ["O", 0.8776, 0.7778, 0.8045], ["O", 0.8449, 0.4607, 0.6988], ["O", 0.7915, 0.5978, 0.6543], ["O", 0.0478, 0.9841, 0.652], ["O", 0.7755, 0.7716, 0.8569], ["O", 0.0627, 0.8649, 0.9153], ["O", 0.1515, 0.495, 0.9134], ["O", 0.4028, 0.9753, 0.7838], ["Si", 0.4323, 0.3666, 0.9379], ["Si", 0.153, 0.4866, 0.9487], ["O", 0.0245, 0.5871, 0.8777], ["O", 0.1302, 0.2127, 0.8672], ["Si", 0.492, 0.8674, 0.7118], ["O", 0.7257, 0.096, 0.7612], ["O", 0.4882, 0.8384, 0.7468], ["Si", 0.415, 0.4244, 0.8764], ["O", 0.2048, 0.3223, 0.8107], ["O", 0.437, 0.7754, 0.8025], ["O", 0.5219, 0.756, 0.6955], ["Si", 0.7259, 0.6577, 0.882], ["Si", 0.974, 0.0805, 0.8709], ["O", 0.3219, 0.1595, 0.6611], ["O", 0.5874, 0.4069, 0.9268], ["O", 0.3489, 0.3573, 0.9085], ["O", 0.2354, 0.7312, 0.7628], ["O", 0.1595, 0.3533, 0.9602], ["Si", 0.47, 0.6646, 0.946], ["Si", 0.5843, 0.5853, 0.7783], ["Si", 0.0097, 0.5093, 0.7037], ["Si", 0.1696, 0.3407, 0.8446], ["Si", 0.4607, 0.2071, 0.8384], ["Si", 0.4768, 0.1789, 0.674], ["O", 0.5981, 0.7902, 0.9616], ["O", 0.7141, 0.8298, 0.6541], ["O", 0.1324, 0.4954, 0.7888], ["Si", 0.2889, 0.0258, 0.7879], ["O", 0.5168, 0.0867, 0.6539], ["O", 0.2275, 0.8475, 0.6521], ["O", 0.7133, 0.8835, 0.8138], ["Si", 0.6274, 0.7176, 0.6786], ["O", 0.5595, 0.5642, 0.8824], ["O", 0.7765, 0.5512, 0.872], ["O", 0.3051, 0.629, 0.6564], ["O", 0.0322, 0.3589, 0.8431], ["Si", 0.3929, 0.8301, 0.774], ["Si", 0.979, 0.7763, 0.7793], ["Si", 0.0916, 0.5876, 0.768], ["O", 0.6756, 0.7282, 0.7609], ["O", 0.9651, 0.0028, 0.8397], ["Si", 0.5536, 0.7604, 0.8204], ["O", 0.1041, 0.1719, 0.6929], ["Si", 0.1629, 0.6295, 0.896], ["O", 0.3231, 0.4963, 0.7057], ["O", 0.7883, 0.7378, 0.913], ["O", 0.3915, 0.3166, 0.7215], ["O", 0.8231, 0.38, 0.6443], ["Si", 0.3331, 0.5117, 0.6702], ["O", 0.207, 0.7457, 0.9213], ["O", 0.4576, 0.6856, 0.9118], ["O", 0.2079, 0.91, 0.9633], ["O", 0.4535, 0.1353, 0.7081], ["O", 0.8056, 0.337, 0.8654], ["O", 0.3152, 0.6289, 0.9607], ["O", 0.5456, 0.6145, 0.8108], ["O", 0.796, 0.1499, 0.9593], ["Si", 0.8159, 0.2096, 0.786], ["O", 0.6929, 0.3129, 0.9635], ["Si", 0.1287, 0.3487, 0.7829], ["O", 0.1893, 0.3383, 0.7514], ["Si", 0.6583, 0.3535, 0.7839], ["O", 0.7866, 0.586, 0.9629], ["O", 0.3411, 0.0176, 0.9115], ["Si", 0.7875, 0.7926, 0.7347], ["O", 0.2462, 0.365, 0.653], ["O", 0.9842, 0.6327, 0.7813], ["O", 0.5867, 0.2846, 0.815], ["O", 0.5311, 0.7633, 0.8549], ["O", 0.9682, 0.2285, 0.7818], ["Si", 0.8662, 0.2493, 0.8494], ["Si", 0.2084, 0.8899, 0.9286], ["O", 0.0335, 0.4998, 0.7382], ["Si", 0.2061, 0.8319, 0.6866], ["O", 0.5974, 0.3438, 0.6708], ["Si", 0.9976, 0.237, 0.6854], ["O", 0.8163, 0.9487, 0.7299], ["O", 0.5689, 0.2697, 0.7556], ["O", 0.7764, 0.172, 0.8204], ["O", 0.287, 0.6949, 0.8724], ["O", 0.6245, 0.1667, 0.915], ["O", 0.5063, 0.5649, 0.6613], ["O", 0.9276, 0.92, 0.9579], ["O", 0.9207, 0.1725, 0.6548], ["O", 0.1673, 0.9529, 0.6978], ["Si", 0.7353, 0.4535, 0.9424], ["O", 0.3104, 0.4642, 0.8594], ["Si", 0.836, 0.8604, 0.8275], ["Si", 0.1532, 0.0687, 0.6775], ["O", 0.6327, 0.0174, 0.7077], ["O", 0.5166, 0.0318, 0.963], ["O", 0.3616, 0.2396, 0.9601]]}, "structure_after_r2scan": {"lattice_angstrom": [[9.567, 5.524, 0.0], [-9.567, 5.524, 0.0], [0.0, 0.0, 45.562]], "sites_fractional": [["Ga", 0.9862, 0.4928, 0.6133], ["Ga", 0.1662, 0.8353, 0.6152], ["Ga", 0.0012, 0.0006, 0.6154], ["Ga", 0.1759, 0.3409, 0.6154], ["Ga", 0.3283, 0.6674, 0.6169], ["Ga", 0.3308, 0.1672, 0.6162], ["Ga", 0.5045, 0.5079, 0.6166], ["Ga", 0.6715, 0.8374, 0.6157], ["Ga", 0.4998, 0.0092, 0.6169], ["Ga", 0.6817, 0.3345, 0.6129], ["Ga", 0.8306, 0.6634, 0.6157], ["Ga", 0.8463, 0.1713, 0.6187], ["N", 0.1601, 0.6626, 0.6023], ["N", 0.3336, 0.0051, 0.6011], ["N", 0.1693, 0.171, 0.6016], ["N", 0.3414, 0.5079, 0.6008], ["N", 0.4994, 0.8382, 0.6046], ["N", 0.5055, 0.3361, 0.605], ["N", 0.6676, 0.6686, 0.6015], ["N", 0.837, 0.003, 0.6018], ["N", 0.6758, 0.165, 0.6017], ["N", 0.8329, 0.5059, 0.5975], ["N", 0.9973, 0.8299, 0.6018], ["N", 0.0067, 0.3375, 0.602], ["Ga", 0.1657, 0.6658, 0.5592], ["Ga", 0.3336, 0.0008, 0.5588], ["Ga", 0.167, 0.1672, 0.559], ["Ga", 0.3346, 0.5013, 0.5587], ["Ga", 0.4997, 0.8341, 0.5601], ["Ga", 0.5002, 0.3341, 0.5597], ["Ga", 0.6669, 0.6666, 0.5589], ["Ga", 0.8339, 0.0009, 0.5593], ["Ga", 0.6683, 0.1653, 0.5591], ["Ga", 0.8339, 0.5018, 0.5566], ["Ga", 0.9991, 0.832, 0.5591], ["Ga", 0.0006, 0.3332, 0.559], ["N", 0.0, 0.5, 0.5448], ["N", 0.1667, 0.8333, 0.5448], ["N", 0.0, 0.0, 0.5448], ["N", 0.1667, 0.3333, 0.5448], ["N", 0.3333, 0.6667, 0.5448], ["N", 0.3333, 0.1667, 0.5448], ["N", 0.5, 0.5, 0.5448], ["N", 0.6667, 0.8333, 0.5448], ["N", 0.5, 0.0, 0.5448], ["N", 0.6667, 0.3333, 0.5448], ["N", 0.8333, 0.6667, 0.5448], ["N", 0.8333, 0.1667, 0.5448], ["Ga", 0.0, 0.5, 0.5018], ["Ga", 0.1667, 0.8333, 0.5018], ["Ga", 0.0, 0.0, 0.5018], ["Ga", 0.1667, 0.3333, 0.5018], ["Ga", 0.3333, 0.6667, 0.5018], ["Ga", 0.3333, 0.1667, 0.5018], ["Ga", 0.5, 0.5, 0.5018], ["Ga", 0.6667, 0.8333, 0.5018], ["Ga", 0.5, 0.0, 0.5018], ["Ga", 0.6667, 0.3333, 0.5018], ["Ga", 0.8333, 0.6667, 0.5018], ["Ga", 0.8333, 0.1667, 0.5018], ["N", 0.1667, 0.6667, 0.4878], ["N", 0.3333, 1.0, 0.4878], ["N", 0.1667, 0.1667, 0.4878], ["N", 0.3333, 0.5, 0.4878], ["N", 0.5, 0.8333, 0.4878], ["N", 0.5, 0.3333, 0.4878], ["N", 0.6667, 0.6667, 0.4878], ["N", 0.8333, 1.0, 0.4878], ["N", 0.6667, 0.1667, 0.4878], ["N", 0.8333, 0.5, 0.4878], ["N", 0.0, 0.8333, 0.4878], ["N", 1.0, 0.3333, 0.4878], ["Ga", 0.1667, 0.6667, 0.4448], ["Ga", 0.3333, 1.0, 0.4448], ["Ga", 0.1667, 0.1667, 0.4448], ["Ga", 0.3333, 0.5, 0.4448], ["Ga", 0.5, 0.8333, 0.4448], ["Ga", 0.5, 0.3333, 0.4448], ["Ga", 0.6667, 0.6667, 0.4448], ["Ga", 0.8333, 1.0, 0.4448], ["Ga", 0.6667, 0.1667, 0.4448], ["Ga", 0.8333, 0.5, 0.4448], ["Ga", 0.0, 0.8333, 0.4448], ["Ga", 1.0, 0.3333, 0.4448], ["N", 0.0, 0.5, 0.4308], ["N", 0.1667, 0.8333, 0.4308], ["N", 0.0, 0.0, 0.4308], ["N", 0.1667, 0.3333, 0.4308], ["N", 0.3333, 0.6667, 0.4308], ["N", 0.3333, 0.1667, 0.4308], ["N", 0.5, 0.5, 0.4308], ["N", 0.6667, 0.8333, 0.4308], ["N", 0.5, 0.0, 0.4308], ["N", 0.6667, 0.3333, 0.4308], ["N", 0.8333, 0.6667, 0.4308], ["N", 0.8333, 0.1667, 0.4308], ["Ga", 0.0, 0.5, 0.3878], ["Ga", 0.1667, 0.8333, 0.3878], ["Ga", 0.0, 0.0, 0.3878], ["Ga", 0.1667, 0.3333, 0.3878], ["Ga", 0.3333, 0.6667, 0.3878], ["Ga", 0.3333, 0.1667, 0.3878], ["Ga", 0.5, 0.5, 0.3878], ["Ga", 0.6667, 0.8333, 0.3878], ["Ga", 0.5, 0.0, 0.3878], ["Ga", 0.6667, 0.3333, 0.3878], ["Ga", 0.8333, 0.6667, 0.3878], ["Ga", 0.8333, 0.1667, 0.3878], ["N", 0.1667, 0.6667, 0.3737], ["N", 0.3333, 1.0, 0.3737], ["N", 0.1667, 0.1667, 0.3737], ["N", 0.3333, 0.5, 0.3737], ["N", 0.5, 0.8333, 0.3737], ["N", 0.5, 0.3333, 0.3737], ["N", 0.6667, 0.6667, 0.3737], ["N", 0.8333, 1.0, 0.3737], ["N", 0.6667, 0.1667, 0.3737], ["N", 0.8333, 0.5, 0.3737], ["N", 0.0, 0.8333, 0.3737], ["N", 1.0, 0.3333, 0.3737], ["H", 0.3333, 1.0, 0.3514], ["H", 0.1667, 0.1667, 0.3514], ["H", 0.3333, 0.5, 0.3514], ["H", 0.5, 0.8333, 0.3514], ["H", 0.6667, 0.6667, 0.3514], ["H", 0.6667, 0.1667, 0.3514], ["H", 0.8333, 0.5, 0.3514], ["H", 0.0, 0.8333, 0.3514], ["H", 1.0, 0.3333, 0.3514], ["Ga", 0.0008, 0.4984, 0.0019], ["Ga", 0.1697, 0.8395, 0.9998], ["Ga", 0.9887, 0.9851, 0.9952], ["Ga", 0.1613, 0.327, 0.9994], ["Ga", 0.3293, 0.6644, 0.0027], ["Ga", 0.3329, 0.1676, 0.9972], ["Ga", 0.4976, 0.5006, 0.001], ["Ga", 0.6609, 0.8303, 0.9991], ["Ga", 0.4974, 0.0003, 0.0019], ["Ga", 0.6688, 0.3299, 0.0043], ["Ga", 0.8292, 0.6573, 0.9996], ["Ga", 0.83, 0.1633, 0.9989], ["N", 0.1673, 0.6713, 0.0145], ["N", 0.3344, 0.0067, 0.0149], ["N", 0.1587, 0.1569, 0.011], ["N", 0.3299, 0.4957, 0.0146], ["N", 0.4956, 0.8315, 0.0147], ["N", 0.5009, 0.3352, 0.0136], ["N", 0.6652, 0.6652, 0.0135], ["N", 0.8296, 0.9953, 0.0123], ["N", 0.667, 0.1635, 0.0162], ["N", 0.8354, 0.4969, 0.0157], ["N", 0.9952, 0.8263, 0.0128], ["N", 0.9964, 0.3277, 0.0144], ["Ga", 0.1668, 0.6682, 0.0573], ["Ga", 0.3337, 0.0015, 0.057], ["Ga", 0.165, 0.1641, 0.0552], ["Ga", 0.3326, 0.4988, 0.0573], ["Ga", 0.5, 0.8337, 0.0572], ["Ga", 0.4992, 0.3331, 0.0569], ["Ga", 0.6669, 0.6669, 0.0566], ["Ga", 0.8336, 0.9997, 0.0557], ["Ga", 0.6674, 0.1658, 0.0579], ["Ga", 0.8343, 0.5004, 0.0578], ["Ga", 0.9994, 0.8329, 0.0559], ["Ga", 0.999, 0.3317, 0.0568], ["N", 0.0, 0.5, 0.0711], ["N", 0.1667, 0.8333, 0.0711], ["N", 0.0, 0.0, 0.0711], ["N", 0.1667, 0.3333, 0.0711], ["N", 0.3333, 0.6667, 0.0711], ["N", 0.3333, 0.1667, 0.0711], ["N", 0.5, 0.5, 0.0711], ["N", 0.6667, 0.8333, 0.0711], ["N", 0.5, 0.0, 0.0711], ["N", 0.6667, 0.3333, 0.0711], ["N", 0.8333, 0.6667, 0.0711], ["N", 0.8333, 0.1667, 0.0711], ["Ga", 0.0, 0.5, 0.114], ["Ga", 0.1667, 0.8333, 0.114], ["Ga", 0.0, 0.0, 0.114], ["Ga", 0.1667, 0.3333, 0.114], ["Ga", 0.3333, 0.6667, 0.114], ["Ga", 0.3333, 0.1667, 0.114], ["Ga", 0.5, 0.5, 0.114], ["Ga", 0.6667, 0.8333, 0.114], ["Ga", 0.5, 0.0, 0.114], ["Ga", 0.6667, 0.3333, 0.114], ["Ga", 0.8333, 0.6667, 0.114], ["Ga", 0.8333, 0.1667, 0.114], ["N", 0.1667, 0.6667, 0.1281], ["N", 0.3333, 1.0, 0.1281], ["N", 0.1667, 0.1667, 0.1281], ["N", 0.3333, 0.5, 0.1281], ["N", 0.5, 0.8333, 0.1281], ["N", 0.5, 0.3333, 0.1281], ["N", 0.6667, 0.6667, 0.1281], ["N", 0.8333, 1.0, 0.1281], ["N", 0.6667, 0.1667, 0.1281], ["N", 0.8333, 0.5, 0.1281], ["N", 0.0, 0.8333, 0.1281], ["N", 1.0, 0.3333, 0.1281], ["Ga", 0.1667, 0.6667, 0.171], ["Ga", 0.3333, 1.0, 0.171], ["Ga", 0.1667, 0.1667, 0.171], ["Ga", 0.3333, 0.5, 0.171], ["Ga", 0.5, 0.8333, 0.171], ["Ga", 0.5, 0.3333, 0.171], ["Ga", 0.6667, 0.6667, 0.171], ["Ga", 0.8333, 1.0, 0.171], ["Ga", 0.6667, 0.1667, 0.171], ["Ga", 0.8333, 0.5, 0.171], ["Ga", 0.0, 0.8333, 0.171], ["Ga", 1.0, 0.3333, 0.171], ["N", 0.0, 0.5, 0.1851], ["N", 0.1667, 0.8333, 0.1851], ["N", 0.0, 0.0, 0.1851], ["N", 0.1667, 0.3333, 0.1851], ["N", 0.3333, 0.6667, 0.1851], ["N", 0.3333, 0.1667, 0.1851], ["N", 0.5, 0.5, 0.1851], ["N", 0.6667, 0.8333, 0.1851], ["N", 0.5, 0.0, 0.1851], ["N", 0.6667, 0.3333, 0.1851], ["N", 0.8333, 0.6667, 0.1851], ["N", 0.8333, 0.1667, 0.1851], ["Ga", 0.0, 0.5, 0.228], ["Ga", 0.1667, 0.8333, 0.228], ["Ga", 0.0, 0.0, 0.228], ["Ga", 0.1667, 0.3333, 0.228], ["Ga", 0.3333, 0.6667, 0.228], ["Ga", 0.3333, 0.1667, 0.228], ["Ga", 0.5, 0.5, 0.228], ["Ga", 0.6667, 0.8333, 0.228], ["Ga", 0.5, 0.0, 0.228], ["Ga", 0.6667, 0.3333, 0.228], ["Ga", 0.8333, 0.6667, 0.228], ["Ga", 0.8333, 0.1667, 0.228], ["N", 0.1667, 0.6667, 0.2421], ["N", 0.3333, 1.0, 0.2421], ["N", 0.1667, 0.1667, 0.2421], ["N", 0.3333, 0.5, 0.2421], ["N", 0.5, 0.8333, 0.2421], ["N", 0.5, 0.3333, 0.2421], ["N", 0.6667, 0.6667, 0.2421], ["N", 0.8333, 1.0, 0.2421], ["N", 0.6667, 0.1667, 0.2421], ["N", 0.8333, 0.5, 0.2421], ["N", 0.0, 0.8333, 0.2421], ["N", 1.0, 0.3333, 0.2421], ["H", 0.3333, 1.0, 0.2644], ["H", 0.1667, 0.1667, 0.2644], ["H", 0.3333, 0.5, 0.2644], ["H", 0.5, 0.8333, 0.2644], ["H", 0.6667, 0.6667, 0.2644], ["H", 0.6667, 0.1667, 0.2644], ["H", 0.8333, 0.5, 0.2644], ["H", 0.0, 0.8333, 0.2644], ["H", 1.0, 0.3333, 0.2644], ["O", 0.3511, 0.8594, 0.7019], ["O", 0.6734, 0.5059, 0.7812], ["O", 0.7244, 0.7032, 0.7042], ["O", 0.4685, 0.5158, 0.9561], ["Si", 0.447, 0.7674, 0.8823], ["O", 0.0573, 0.4091, 0.6857], ["O", 0.9475, 0.0041, 0.9013], ["O", 0.8573, 0.1296, 0.8704], ["O", 0.9267, 0.7911, 0.7466], ["O", 0.0359, 0.5119, 0.9627], ["O", 0.5067, 0.9253, 0.8922], ["Si", 0.4297, 0.2076, 0.7363], ["Si", 0.8608, 0.4797, 0.8828], ["O", 0.4366, 0.3191, 0.8556], ["Si", 0.7681, 0.0639, 0.7286], ["O", 0.1314, 0.9029, 0.7877], ["Si", 0.6578, 0.153, 0.9486], ["Si", 0.3359, 0.4156, 0.7338], ["O", 0.3028, 0.1169, 0.7585], ["Si", 0.4873, 0.0592, 0.8951], ["O", 0.4436, 0.5068, 0.7593], ["Si", 0.7686, 0.4521, 0.6683], ["O", 0.3232, 0.1069, 0.8185], ["O", 0.8023, 0.3485, 0.7811], ["Si", 0.929, 0.8819, 0.9235], ["O", 0.8968, 0.198, 0.7138], ["O", 0.4927, 0.1211, 0.8627], ["O", 0.0911, 0.6714, 0.6944], ["O", 0.8412, 0.4566, 0.9179], ["O", 0.8784, 0.7783, 0.8043], ["O", 0.8458, 0.4594, 0.6987], ["O", 0.7936, 0.5967, 0.6541], ["O", 0.0502, 0.9842, 0.6521], ["O", 0.7752, 0.7715, 0.8564], ["O", 0.0615, 0.8647, 0.9148], ["O", 0.151, 0.4948, 0.9129], ["O", 0.4036, 0.9756, 0.7832], ["Si", 0.4314, 0.3663, 0.9374], ["Si", 0.1523, 0.4864, 0.9482], ["O", 0.0238, 0.5867, 0.8771], ["O", 0.1296, 0.2127, 0.8669], ["Si", 0.4933, 0.8671, 0.7116], ["O", 0.7257, 0.0952, 0.7609], ["O", 0.4891, 0.838, 0.7465], ["Si", 0.4143, 0.4245, 0.8759], ["O", 0.2042, 0.3211, 0.8103], ["O", 0.4376, 0.7757, 0.8021], ["O", 0.5232, 0.7557, 0.6953], ["Si", 0.7253, 0.6575, 0.8815], ["Si", 0.9735, 0.0806, 0.8705], ["O", 0.3234, 0.1586, 0.6611], ["O", 0.5865, 0.4067, 0.9263], ["O", 0.3482, 0.3574, 0.908], ["O", 0.2361, 0.7308, 0.7625], ["O", 0.1589, 0.3534, 0.9597], ["Si", 0.4695, 0.6642, 0.9455], ["Si", 0.5849, 0.5853, 0.7781], ["Si", 0.0105, 0.5085, 0.7037], ["Si", 0.169, 0.3402, 0.8442], ["Si", 0.4604, 0.2071, 0.8381], ["Si", 0.4784, 0.1782, 0.6739], ["O", 0.5975, 0.7894, 0.9612], ["O", 0.7154, 0.8295, 0.654], ["O", 0.1327, 0.4947, 0.7886], ["Si", 0.2897, 0.0259, 0.7874], ["O", 0.5175, 0.0855, 0.6538], ["O", 0.2282, 0.847, 0.652], ["O", 0.7137, 0.8838, 0.8134], ["Si", 0.6288, 0.7176, 0.6785], ["O", 0.559, 0.5642, 0.8819], ["O", 0.7758, 0.551, 0.8714], ["O", 0.3063, 0.6288, 0.6562], ["O", 0.0315, 0.3583, 0.8426], ["Si", 0.3935, 0.8301, 0.7737], ["Si", 0.98, 0.7764, 0.7792], ["Si", 0.0925, 0.5875, 0.7679], ["O", 0.6763, 0.7281, 0.7606], ["O", 0.9649, 0.0032, 0.8394], ["Si", 0.5541, 0.7609, 0.82], ["O", 0.106, 0.1716, 0.693], ["Si", 0.1623, 0.6293, 0.8954], ["O", 0.3241, 0.4967, 0.7056], ["O", 0.7877, 0.7375, 0.9125], ["O", 0.3921, 0.3167, 0.7212], ["O", 0.8256, 0.38, 0.6443], ["Si", 0.3345, 0.512, 0.6701], ["O", 0.2058, 0.7454, 0.9208], ["O", 0.4572, 0.6854, 0.9114], ["O", 0.2067, 0.9093, 0.9628], ["O", 0.4548, 0.1351, 0.708], ["O", 0.8048, 0.3367, 0.8649], ["O", 0.3145, 0.6288, 0.9601], ["O", 0.5461, 0.6149, 0.8105], ["O", 0.7955, 0.1507, 0.9589], ["Si", 0.8155, 0.2089, 0.7857], ["O", 0.6917, 0.3127, 0.963], ["Si", 0.1284, 0.3477, 0.7826], ["O", 0.1896, 0.338, 0.7511], ["Si", 0.6587, 0.3537, 0.7838], ["O", 0.786, 0.5857, 0.9624], ["O", 0.3398, 0.0171, 0.911], ["Si", 0.7885, 0.7923, 0.7346], ["O", 0.247, 0.3653, 0.653], ["O", 0.9851, 0.6327, 0.7811], ["O", 0.5867, 0.2846, 0.8148], ["O", 0.5311, 0.7637, 0.8545], ["O", 0.9678, 0.2277, 0.7814], ["Si", 0.8656, 0.249, 0.849], ["Si", 0.2071, 0.8893, 0.9281], ["O", 0.0343, 0.4993, 0.7381], ["Si", 0.2071, 0.831, 0.6866], ["O", 0.599, 0.3429, 0.6706], ["Si", 0.9993, 0.2364, 0.6855], ["O", 0.8172, 0.9483, 0.7298], ["O", 0.5694, 0.2702, 0.7554], ["O", 0.776, 0.1713, 0.82], ["O", 0.2866, 0.6947, 0.8719], ["O", 0.6233, 0.1664, 0.9146], ["O", 0.5077, 0.5656, 0.6612], ["O", 0.9269, 0.9198, 0.9575], ["O", 0.9226, 0.1722, 0.6548], ["O", 0.1689, 0.9522, 0.6978], ["Si", 0.7344, 0.4532, 0.9419], ["O", 0.3099, 0.4643, 0.8589], ["Si", 0.8363, 0.8607, 0.8272], ["Si", 0.1552, 0.0684, 0.6777], ["O", 0.634, 0.017, 0.7074], ["O", 0.5161, 0.0319, 0.9627], ["O", 0.3608, 0.2394, 0.9596]]}, "definitions": "The barrier for holes is the channel's valence edge less the insulator's, and that for electrons is the insulator's conduction edge less the channel's. By our own rule, the glass's valence edge passes over one filled level for every 20 anions, which in oxides usually puts it 0.2 to 0.7 eV under the highest, and with nitrogen can put it further. Its conduction edge passes over up to as many empty levels that are spread over fewer than ten atoms.", "notes_on_the_results": {"known_limit": "Against 12 measured cases on GaN and SiC, ten of this method's conduction edges were within about 0.8 eV, as often high as low. MgO's was about 3 eV too low, and that of an oxide of Al and Ti 1.5 eV too high. So a change in the barrier for electrons between insulators was no better than predicting none. "}, "run_times": ["r²SCAN and HSE06 on the channel's crystal (4 atoms): 11 s on 16 vCPUs (Intel Xeon).", "melt, quench and vibrations of the glass with PET-MAD, 6 runs (117 atoms): 2,438 to 2,602 s each on 4 vCPUs (AMD EPYC).", "r²SCAN relaxation of the glass in the DFT code, 6 runs (117 atoms): 114 to 294 s each on 16 vCPUs (AMD EPYC, Intel Xeon).", "levels of the glass in the DFT code, once with HSE06 and twice with dielectric-dependent PBE0, 6 runs (117 atoms): 205 to 374 s each on 16 vCPUs (AMD EPYC, Intel Xeon).", "melt and quench of the insulator on the channel with PET-MAD, 10 runs (297 atoms): 925 to 2,233 s each on 16 vCPUs (AMD EPYC, Intel Xeon).", "r²SCAN relaxation of the stack in the DFT code, 10 runs (387 atoms): 253 to 471 s each on 16 vCPUs (AMD EPYC)."]}